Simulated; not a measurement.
{"formula": "Zn3BeTe4", "space_group": "P-43m", "property": "dielectric response", "method": {"name": "r²SCAN perturbation theory for the field, and r²SCAN+rVV10 finite displacements for the vibrations, at 0 K", "program": "dft", "known_error": "In our tests against measurements, in r²SCAN, electronic permittivities of main-group and closed-shell compounds were typically 4% too high (65 crystals), and static ones under 20 were 4% off (85, mostly measured at room temperature)."}, "notes": ["The indices and the reflectance, at normal incidence, hold well below the gap and above the vibrations, and the polarisability is by Clausius and Mossotti's relation.", "Tensors have x along a and y in the plane of a and b, and a Born tensor is that of the atom at its site's listed position, with a row for each direction of the field.", "The listed frequencies are harmonic, at Γ and transverse, with each degenerate set given once. Stability away from Γ wasn't calculated.", "The static permittivity is for a cell that keeps its shape, so it leaves out any part from a piezoelectric strain.", "The values leave out spin–orbit coupling.", "The remaining notes are on the crystal's structure and ground state.", "The gap in r²SCAN+rVV10 is typically 20 to 30% too narrow, by our tests.", "With spin–orbit coupling a gap in r²SCAN+rVV10 is usually too narrow, so it needn't be nearer the real one than the gap without."], "structure": {"cell": {"a": 5.972}, "sites": [["Zn", "3c", 0, 0.5, 0.5], ["Be", "1a", 0, 0, 0], ["Te", "4e", 0.2393, 0.2393, 0.2393]], "relaxed_in": "r²SCAN+rVV10", "starting_structure": "a calculated one, made by putting other elements into a structure from the Materials Project or the Crystallography Open Database and relaxing it with the learned potential PET-OMat"}, "values": {"static_permittivity": 9.84, "electronic_permittivity": 7.58, "ionic_permittivity": 2.26, "refractive_index": 2.75, "principal_refractive_indices": [2.754, 2.754, 2.754], "birefringence": 0.0, "reflectance_below_the_gap": 0.218, "electronic_polarisability_Å3_per_formula_unit": 34.9, "static_permittivity_tensor": [[9.84, 0, 0], [0, 9.84, 0], [0, 0, 9.84]], "electronic_permittivity_tensor": [[7.58, 0, 0], [0, 7.58, 0], [0, 0, 7.58]], "born_charges_e": [{"site": "Zn", "mean": 1.97, "tensor": [[1.79, 0, 0], [0, 2.07, 0], [0, 0, 2.07]]}, {"site": "Be", "mean": 1.56}, {"site": "Te", "mean": -1.87, "tensor": [[-1.87, -0.05, -0.05], [-0.05, -1.87, -0.05], [-0.05, -0.05, -1.87]]}], "infrared_active_frequencies_cm-1": [72, 178, 187, 419], "permittivity_that_each_adds": [0.14, 0.37, 1.34, 0.4], "other_optical_frequencies_cm-1": [58, 143, 152, 187], "highest_polar_longitudinal_frequency_cm-1": 431}, "ground_state": {"method": "r²SCAN+rVV10", "program": "dft", "energy_above_hull_meV_per_atom": 12, "magnetic_order": "none"}, "notes_on_the_results": {"notes": ["Of the 2.26 that the ions add to the mean permittivity, 1.34 comes from the vibration at 187 cm⁻¹ (kinetic energy 81% Zn and 19% Te), 0.40 from that at 419 cm⁻¹ (96% Be) and 0.37 from that at 178 cm⁻¹ (61% Zn and 39% Te). The lowest vibration that adds 0.1 or more is at 72 cm⁻¹ (69% Te and 29% Zn), and adds 0.14. The polar vibrations' mean frequency, weighted by what each adds and taken over inverse squares, is 168 cm⁻¹.", "The lowest optical vibration's kinetic energy is 55% Te and 45% Zn, and the highest one's 96% Be."]}, "run_times": {"this_property": ["r²SCAN+rVV10 finite-difference Γ-point phonons with their ground state (8 atoms, 5×5×5 k-mesh): 64 s on 4 vCPUs (Intel Xeon 6975P-C).", "r²SCAN DFPT permittivity and Born charges with their ground state (8 atoms, 5×5×5 k-mesh, 5×5×5 k-mesh for the density and further k-points of its own for the field's response): 41 s on 4 vCPUs (Intel Xeon 6975P-C).", "Together these used 7.0 vCPU-minutes."]}}